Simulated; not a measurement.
{"fragment": "Co(CH3NC(CH3)NCH2)", "formula": "CoC4H8N2", "face": "Co(0001)", "about": "Part of a network of reactions for the thermal atomic layer deposition of Co on itself. The slab was cut from the crystal at rev-vdW-DF2's lattice (a = 2.478, c = 4.003 Å), and is 6.0 Å thick, with its lowest 50% of atoms held. It's a magnet in rev-vdW-DF2, with up to 1.7 μB on an atom, and the learned potentials that proposed its structures take no spin. In rev-vdW-DF2's tests of this slab with Cl, CO and an adatom, a finer k-mesh than the energies' moved an energy of adsorption by up to 0.02 eV (1.2%), a wider cell (where the site was the same) by 0.01 eV (0.7%), and more held layers by 0.02 eV (0.9%), where the percentages are of those energies' mean size. r²SCAN+rVV10 makes the clean slab a stronger magnet than rev-vdW-DF2 does (1.80 μB an atom against 1.67), and can stand apart on it: counted from CH₄ and H₂, it puts a C atom 0.67 eV higher, against at most 0.13 on the pure metals without spin.", "method": "Plane-wave PAW DFT. rev-vdW-DF2 made the structures and vibrations, from starts that learned potentials proposed, and r²SCAN+rVV10, optB88-vdW and RPBE are single points on those structures. optB88-vdW is close kin to rev-vdW-DF2, so their agreement shows little, and RPBE has no dispersion, so it binds large fragments too weakly. A star marks what is adsorbed. Each fragment is alone in its cell on a clean face, where a film that grows is crowded and rough. Energies are electronic, with no zero-point energy unless they say so. The slab is Co64, with its lowest 32 atoms held, in a cell of 0.85 nm² by 25 Å, with a dipole correction. Its k-mesh is 2×2 shifted for structures and 3×3 shifted for energies, which are extrapolated from a Gaussian smearing of 0.2 eV. Each energy had a search for lower electronic states. rev-vdW-DF2's also tested for a magnet, and the other methods have spin only where it found one. Free molecules and solids were relaxed in rev-vdW-DF2 too, in cells and meshes of their own, and each method has one cutoff for them and the slab. Atoms count as bonded within 1.22 times the sum of their covalent radii plus 0.1 Å, and hollows of different stacking aren't told apart. Wavenumbers are with the slab held still, so by the reduced mass the stretch of a bond to one of its atoms is too low, by up to about half where that atom is much the lighter.", "search": "The learned potential PET-MAD relaxed 112 starts, which were made by docking it at random sites. It then tried 96 changes to the lowest. Another learned potential relaxed 144 more starts. DFT relaxed 5 of the proposed structures.", "known_errors": ["Against 9 binding energies of H, O and small molecules on Ru, Rh and Ir, derived from measurements, the mean absolute error was 0.33 eV (29% of the mean size) in rev-vdW-DF2, 0.49 (43%) in r²SCAN+rVV10, 0.33 (29%) in optB88-vdW and 0.29 (25%) in RPBE. In rev-vdW-DF2, all of them were too strong. RPBE's error is mostly that of NH₃ and two alkanes, which it binds too weakly or not at all. In rev-vdW-DF2, 7 differences between them of over 0.2 eV (0.61 on average) were 25% off, and 100% had the right sign. So rev-vdW-DF2 missed our pass mark (0.2 eV and 25%, with differences under 50% off and 85% right in sign). Trends between faces are barely tested. No measured case had a halogen, a precursor or a large ligand, or was on Mo or a compound.", "In all 26 whole reactions that were checked against tabulated enthalpies (of metal halides, carbonyls and RuO₄), all four methods put the way from the gaseous precursor to the film too far uphill, by a mean 1.6 to 1.9 eV a molecule (47% to 57% of the mean size). Their spread doesn't show this error, and how it's shared among the steps is unknown.", "A random 75 early fragments were searched again, about three times as hard and from another seed. In rev-vdW-DF2 that found a state over 0.1 eV lower (3% of a mean formation energy) in 6 of them, by at most 0.8 eV. The larger ones among them had had about 50 to 65 starts on PET-MAD, where later ones have 112."], "first_starts_that_became_something_else_on_PET-MAD": {"Co(CH3NC(CH2)NCH2)* + H*": 2, "CoH(CH3NC(CH3)NCH)*": 2, "CoH(CH2NC(CH3)NCH2)*": 1, "Co(CH3NC(CH2)N)(CH)* + 2 H*": 1}, "formation_energy_eV": {"reaction": "Co(solid) + 4 CH4(g) + 2 NH3(g) → Co(CH3NC(CH3)NCH2)* + 7 H2(g)", "rev-vdW-DF2": 4.38, "r²SCAN+rVV10": 4.77, "optB88-vdW": 4.27, "RPBE": 6.33, "range": "2.06 eV, 42% of their mean size (0.50 eV without RPBE)", "signs": "agree"}, "in_rev-vdW-DF2": {"bonded": "Co to 3 Co; C to 2 Co; N to 1 Co", "bonds_to_the_slab_Å": {"Co1–Co(s)": [2.22, 2.22, 2.35], "C2–Co(s)": [2.12, 2.13], "N5–Co(s)": [1.88]}, "own_bonds_Å": {"C2–N5": 1.43, "N5–C6": 1.33, "C6–C7": 1.51, "Co1–N11": 1.9, "C6–N11": 1.34, "N11–C12": 1.46}, "bader_charge_e": -0.35, "bader_charges_e": {"Co1": 0.33, "C2": 0.04, "N5": -1.15, "C6": 1.04, "C7": 0.02, "N11": -1.12, "C12": 0.34}, "work_function_eV": {"clean": 5.21, "with_it": 3.61}, "d_band_centre_of_the_bonded_atoms_when_clean_eV": -1.39, "moment_of_the_cell_μB": {"clean": 106.89, "with_it": 107.78}, "largest_move_of_a_slab_atom_Å": 0.18, "wavenumbers_cm-1": "44 80 94 101 125 151 154 171 185 213 247 255 290 305 372 401 535 543 653 821 958 998 1003 1044 1072 1088 1125 1157 1311 1347 1379 1401 1418 1426 1448 1449 1474 2728 2773 2900 2947 2949 2998 3002 3058", "poses_and_their_eV_above_it_on_the_structures_mesh": [["Co to 3 Co; C to 2 Co; N to 1 Co", 0.0], ["Co to 3 Co; C to 2 Co; H to 1 Co; N to 2 Co", 0.13], ["Co to 3 Co; C to 1 Co; N to 2 Co", 0.19], ["Co to 3 Co; C to 1 Co (×2); N to 2 Co; N to 1 Co", 0.63]], "structure_Å": "Co1 0.00 0.00 1.68; C2 -3.85 2.22 1.76; H3 -4.76 1.70 2.14; H4 -3.87 3.27 2.16; N5 -2.63 1.52 1.99; C6 -2.10 1.22 3.17; C7 -2.80 1.64 4.43; H8 -3.74 2.16 4.22; H9 -2.16 2.32 5.03; H10 -3.02 0.76 5.06; N11 -0.94 0.55 3.23; C12 -0.37 0.24 4.54; H13 -0.15 1.15 5.13; H14 0.58 -0.29 4.40; H15 -1.03 -0.41 5.14; Co(s) 0.21 1.40 -0.03; Co(s) 1.45 -0.84 0.04; Co(s) -1.10 -0.88 -0.03; Co(s) -4.80 1.35 0.07; Co(s) -3.57 3.48 0.07; Co(s) -2.23 1.29 0.16"}, "run_times": ["a search for a fragment's poses with the learned potential PET-MAD (79 atoms): 926 s on 16 vCPUs (Intel Xeon).", "relaxations with a learned potential, and not DFT (79 atoms): 33 s on one shared H100.", "rev-vdW-DF2 relaxation of a slab, 6 runs (64 to 79 atoms): 82 to 985 s each on 16 vCPUs (AMD EPYC, Intel Xeon).", "rev-vdW-DF2 single point on a slab, with a search for lower electronic states, 3 runs (64 to 79 atoms): 125 to 431 s each on 16 vCPUs (AMD EPYC, Intel Xeon).", "r²SCAN+rVV10 single point on a slab, with a search for lower electronic states, 2 runs (64 to 79 atoms): 301 to 360 s each on 16 vCPUs (AMD EPYC).", "optB88-vdW single point on a slab, with a search for lower electronic states, 2 runs (64 to 79 atoms): 136 to 785 s each on 16 vCPUs (AMD EPYC, Intel Xeon).", "RPBE single point on a slab, with a search for lower electronic states, 2 runs (64 to 79 atoms): 103 to 153 s each on 16 vCPUs (AMD EPYC).", "rev-vdW-DF2 force constants of an adsorbate by finite differences in the DFT code, 3 runs (79 atoms): 872 to 1,292 s each on 16 vCPUs (AMD EPYC, Intel Xeon)."]}